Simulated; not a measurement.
{"formula": "InSe3", "space_group": "P1", "property": "point defect", "of": {"defect": "Cl on Se's site", "site": ["Se", "1a", 0.5559, 0.9015, 0.8641]}, "method": {"name": "r²SCAN+rVV10 supercell at one k-point, searched from several starting structures in PBEsol, corrected for its size, and set against HSE06's band edges", "program": "VASP 6.6.1, with our DFT code for the band edges and the permittivity, and pydefect 0.10.1 for the correction"}, "notes": ["Only the nearest neighbours are listed, so longer bonds may be left out."], "caution": "Some of these results are doubtful; see the notes after them.", "values": {"host_band_gap_eV": 1.4, "stable_charges": [1, -1], "transition_levels": [{"charges": "+1/-1", "above_valence_band_eV": 0.97, "below_conduction_band_eV": 0.44}], "formation_energy_with_fermi_level_at_valence_band_top_eV": {"+1": 0.31, "0": 1.42, "-1": 2.25}, "formation_energy_with_fermi_level_in_mid_gap_eV": 1.01, "growth_for_these_energies": {"favours_the_defect": "most", "chemical_potentials_from_elements_at_0_K_eV": {"Cl": -1.45, "Se": 0.0}, "in_equilibrium_with": ["the phases into which the crystal would decompose, in its place", "elemental Se", "solid In₂Se₃ (structure by analogy)", "solid InSeCl from Alexandria"]}}, "structure": {"cell": {"a": 4.102, "b": 7.622, "c": 8.078, "alpha": 67.22, "beta": 84, "gamma": 81}, "sites": [["In", "1a", 0, 0, 0], ["In", "1a", 0.4339, 0.4613, 0.7293], ["Se", "1a", 0.2597, 0.8247, 0.5396], ["Se", "1a", 0.4144, 0.5359, 0.2465], ["Se", "1a", 0.4706, 0.2672, 0.5252], ["Se", "1a", 0.5559, 0.9015, 0.8641], ["Se", "1a", 0.9059, 0.3609, 0.9621], ["Se", "1a", 0.9793, 0.7258, 0.347]], "relaxed_in": "r²SCAN+rVV10", "starting_structure": "a calculated one from the Alexandria database"}, "ground_state": {"method": "r²SCAN+rVV10", "program": "our DFT code", "energy_above_hull_meV_per_atom": 85, "magnetic_order": "none"}, "notes_on_the_results": {"notes": ["Charges from +1 to −1 were calculated, in a supercell of 48 atoms whose images lie 10.9 Å apart. There, at one mean-value k-point, away from Γ, VASP relaxed 14 defect structures with PBEsol, and then, with r²SCAN+rVV10, the best at each charge that the defect held. A relaxation stops, often at its first step in the second functional, once it is predicted to gain under 4 meV more in the first or 8 meV in the second, and that gain is counted. One that runs out of steps may have up to 50 meV left. The size correction (after Kumagai and Oba) uses a static permittivity of 8.7 to 19.7 by axis. Of three sites it is on the one that is lowest at a charge of +1, by 0.43 and 0.72 eV in PBEsol. Its other charges were started only there, and on another site its levels may differ. Of the six sites that Se has, only three were calculated.", "Aligned by the mean electrostatic potential, HSE06's valence-band top lies 0.29 eV below r²SCAN+rVV10's, and its conduction-band bottom 0.21 eV above r²SCAN+rVV10's, whose gap is 0.90 eV with the supercell's settings. Unless it is said below, a deep level stays put while those edges move, so its depth changes by that edge's shift.", "The level (+1/−1) takes more than one electron at once (negative U), and there the charge 0 lies 0.14 eV higher.", "At a charge of +1, it has 2 In at 2.57 Å and 1 Se at 3.19 Å, where Se had 2 In at 2.56 Å and 1 Se at 3.06 Å, and lies 0.4 Å off the site. At a charge of −1, it has 1 In at 2.47 Å and 1 Se at 3.20 Å, where Se had 2 In at 2.56 Å and 1 Se at 3.06 Å (of which 1 In is now 3.07 Å away), and lies 0.7 Å off the site, and one In atom has moved 1.1 Å away from the defect's site.", "These energies put the crystal 85 meV per atom above its competing phases of other formulas, so it is taken as level with them, which narrows the chemical potentials' range or fixes them.", "At a charge of −1 the defect can capture a hole from the valence-band top, which frees 0.83 eV. Its luminescence isn't settled, since with the atoms held the charge of 0 didn't stay on the defect, so these numbers are only for information. The atoms then move, by 9.3 amu^½ Å in mass-weighted distance, and give 0.43 eV to phonons, so the emission peaks at 0.40 eV. Of that relaxation, 0.04 eV is the correction for the cell's size, mostly for the ions' polarisation beyond it. The motion and its forces are only those within the cell. By the forces that set off that motion, the phonons' mean energy is 11 meV, and so the Huang–Rhys factor is 38. That makes the band 0.16 eV wide at half its height in the cold, and 0.35 eV at 300 K. The two states' parabolas cross 0.10 eV up, which is the classical barrier to capture without light. Any error in HSE06's gap passes into these energies. This capture is at the level (0/−1), 0.83 eV above the valence-band top and 0.57 eV below the conduction-band bottom. That isn't among the levels above, since the state at a charge of 0 misses being stable by 0.14 eV where it comes nearest. In that state, with one unpaired electron and 75% of the atoms' spin on one In and four Se, it has 2 In at 2.52 to 2.69 Å and 1 Se at 3.16 Å, where Se had 2 In at 2.56 Å and 1 Se at 3.06 Å, and lies 0.5 Å off the site.", "Cl₂ is taken as no richer than at 1000 K and 1 bar, and all else is at 0 K. No growth is in equilibrium with so unstable a crystal. Its own atoms' chemical potentials are on average 0.08 eV higher than those that are used, and one element's may be many times that, which would shift the formation energies, but not the levels.", "The remaining notes are on the crystal's structure and ground state.", "Another structure of this formula, one from Alexandria in space group P1 too but with its atoms arranged differently, lies 22 meV per atom below the crystal.", "At its size, the gap in r²SCAN+rVV10 is typically 20 to 40% too narrow, by our tests, and can be under half the real one."], "on_the_method": {"known_error": "Twenty donors' levels were 0.15 eV from measured ones on average, but the seven deeper than 0.1 eV were 0.4 off and the worst 1.4; formation energies were 0.5 eV off for Schottky and Frenkel pairs, nearly all in halides, and a like calculation of neutral oxygen vacancies was 0.8 eV off."}}, "run_times": {"this_property": ["Our DFT code, r²SCAN single point (8 atoms, 48 k-points): 16 s on 4 vCPUs (AMD EPYC).", "Our DFT code, r²SCAN single point (8 atoms, 180 k-points): 14 s on 16 vCPUs (AMD EPYC).", "Our DFT code, r²SCAN single point with band energies (8 atoms, 96 k-points, bands at 298 k-points): 22 s on 16 vCPUs (AMD EPYC).", "Our DFT code, r²SCAN single point with band energies (8 atoms, 96 k-points, bands at 22 k-points): 32 s on 4 vCPUs (AMD EPYC).", "Our DFT code, HSE06 single point with band energies (8 atoms, 72 k-points, bands at 5 k-points): 6.3 min on 16 vCPUs (Intel Xeon).", "Our DFT code, r²SCAN single point with band energies (8 atoms, 96 k-points, bands at 4 k-points): 28 s on 4 vCPUs (Intel Xeon).", "Our DFT code, r²SCAN DFPT Γ-point phonons, permittivity and Born charges with their ground state (8 atoms, 96 k-points, further k-points of its own for the field's response): 4.1 min on 16 vCPUs (Intel Xeon).", "pydefect, finite-size charge corrections, 20 runs: 2 to 3 s each on 4 vCPUs, summing to 41 s.", "Its runs, timed or not, include those on the perfect crystal, and any on an element, but not those behind its hull of competing phases."]}}